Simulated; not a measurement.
{"formula": "Cs2Al(NO3)5", "space_group": "P3_121", "property": "electric field gradients and quadrupole couplings", "method": {"name": "r²SCAN", "program": "dft", "known_error": "In our tests on 74 crystals, 83 quadrupole couplings of various elements lay typically 10% from the measured ones, and within 25% four times in five, though small ones can be far off."}, "notes": ["The gradients are for atoms at rest. Vzz is the tensor's principal value of largest size. A coupling is the size of eQVzz/h, for the isotope's tabulated quadrupole moment Q (Stone, IAEA, INDC(NDS)-0833, 2021). A site's number counts its element's sites in the structure's order.", "The remaining notes are on the crystal's structure and ground state.", "The gap in r²SCAN is typically 20 to 30% too narrow, by our tests."], "caution": "Some of these results are doubtful; see the notes after them.", "values": {"sites": {"Cs1": {"Vzz_1e21_V_per_m2": 3.88, "asymmetry": 0.19, "isotope": "133Cs", "quadrupole_coupling_size_MHz": 0.322, "highest_NQR_line_MHz": 0.069}, "Cs2": {"Vzz_1e21_V_per_m2": 3.98, "asymmetry": 0.93, "isotope": "133Cs", "quadrupole_coupling_size_MHz": 0.33, "highest_NQR_line_MHz": 0.064}, "Al": {"Vzz_1e21_V_per_m2": 0.57, "asymmetry": 0.62, "Vzz_axis": "at 47° to its shortest bond (to O)", "isotope": "27Al", "quadrupole_coupling_size_MHz": 2.01, "highest_NQR_line_MHz": 0.565}, "N1": {"Vzz_1e21_V_per_m2": 0.81, "asymmetry": 0.7, "isotope": "14N", "quadrupole_coupling_size_MHz": 0.398, "highest_NQR_line_MHz": 0.368}, "N2": {"Vzz_1e21_V_per_m2": 1.51, "asymmetry": 0.03, "isotope": "14N", "quadrupole_coupling_size_MHz": 0.746, "highest_NQR_line_MHz": 0.565}, "N3": {"Vzz_1e21_V_per_m2": 1.61, "asymmetry": 0.05, "isotope": "14N", "quadrupole_coupling_size_MHz": 0.795, "highest_NQR_line_MHz": 0.606}, "O1": {"Vzz_1e21_V_per_m2": -21.5, "asymmetry": 0.79, "isotope": "17O", "quadrupole_coupling_size_MHz": 13.3, "highest_NQR_line_MHz": 3.65}, "O2": {"Vzz_1e21_V_per_m2": -21.0, "asymmetry": 0.97, "isotope": "17O", "quadrupole_coupling_size_MHz": 13.0, "highest_NQR_line_MHz": 3.46}, "O3": {"Vzz_1e21_V_per_m2": 21.9, "asymmetry": 0.4, "isotope": "17O", "quadrupole_coupling_size_MHz": 13.6, "highest_NQR_line_MHz": 3.95}, "O4": {"Vzz_1e21_V_per_m2": 23.0, "asymmetry": 0.31, "isotope": "17O", "quadrupole_coupling_size_MHz": 14.2, "highest_NQR_line_MHz": 4.19}, "O5": {"Vzz_1e21_V_per_m2": 22.9, "asymmetry": 0.28, "isotope": "17O", "quadrupole_coupling_size_MHz": 14.2, "highest_NQR_line_MHz": 4.18}, "O6": {"Vzz_1e21_V_per_m2": -21.4, "asymmetry": 0.9, "isotope": "17O", "quadrupole_coupling_size_MHz": 13.2, "highest_NQR_line_MHz": 3.56}, "O7": {"Vzz_1e21_V_per_m2": -21.0, "asymmetry": 0.98, "isotope": "17O", "quadrupole_coupling_size_MHz": 13.0, "highest_NQR_line_MHz": 3.45}, "O8": {"Vzz_1e21_V_per_m2": -21.5, "asymmetry": 0.87, "isotope": "17O", "quadrupole_coupling_size_MHz": 13.3, "highest_NQR_line_MHz": 3.6}}}, "structure": {"cell": {"a": 11.059, "c": 9.954}, "sites": [["Cs", "3a", 0.2959, 0, "1/3"], ["Cs", "3b", 0.4624, 0, "5/6"], ["Al", "3a", 0.6862, 0, "1/3"], ["N", "3a", 0.902, 0, "1/3"], ["N", "6c", 0.0937, 0.749, 0.9406], ["N", "6c", 0.2454, 0.6834, 0.5811], ["O", "3a", 0.0106, 0, "1/3"], ["O", "6c", 0.0293, 0.7042, 0.36], ["O", "6c", 0.088, 0.8815, 0.6009], ["O", "6c", 0.1089, 0.6181, 0.5948], ["O", "6c", 0.1269, 0.7623, 0.8126], ["O", "6c", 0.1882, 0.3777, 0.3534], ["O", "6c", 0.1884, 0.4981, 0.9081], ["O", "6c", 0.2985, 0.61, 0.5742]], "relaxed_in": "r²SCAN", "starting_structure": "a calculated one from the Materials Project"}, "ground_state": {"method": "r²SCAN", "program": "dft", "energy_above_hull_meV_per_atom": 0, "magnetic_order": "none"}, "notes_on_the_results": {"notes": ["By Löwdin's projections, Al's p orbital along the axis of Vzz holds 0.39 electrons, and the two across it 0.40 each on average. These counts move charge from anions to cations, so they compare only between sites with like neighbours, and to about 0.03 electron. In our tests an imbalance of under 0.2 electron followed the gradient poorly.", "Where the asymmetry is near 1, Vzz's sign and axis say little."]}, "run_times": {"this_property": ["r²SCAN single point with electric field gradients (69 atoms, 48 k-points): 49 s on 16 vCPUs (AMD EPYC).", "r²SCAN single point (69 atoms, 48 k-points): 56 s on 16 vCPUs (AMD EPYC).", "Together these used 28 vCPU-minutes."]}}